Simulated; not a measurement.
{"formula": "Tl3Cr2UTe6", "space_group": "C2/m", "property": "Bader charges", "method": {"name": "r²SCAN+rVV10, with Bader's analysis of the density", "program": "our DFT code", "known_error": "In our tests on over 100 crystals, our DFT code's and VASP's mean charges of an element differed by 0.01 e in the median, and by about 0.3 e at most, in perchlorates, where our DFT code's match a calculation with all the electrons."}, "notes": ["A Bader charge is not an oxidation state: in a salt it's usually smaller, and in an alloy it also counts how the atoms share the space.", "Our own script averages the atoms' charges, and gives any maximum of the density on a bond between two like atoms of a non-metal or metalloid to those atoms.", "Electrons between the atoms, as in an electride, count as an atom's unless the density has a maximum there.", "The values leave out spin–orbit coupling.", "The remaining notes are on the crystal's structure and ground state.", "A partly filled 5f shell has several states in r²SCAN, and a calculation can end in one that is up to 0.1 eV per atom above the lowest, with another gap and another ranking of the magnetic orders. In our tests, r²SCAN's volumes for metals with moments on uranium ran from 4% too small to 7% too large.", "DFT can miss strong correlation in the 5f bands of uranium, so the real states at the Fermi level may be quite different.", "r²SCAN+rVV10 can give a metal moments that are too large, or that the real one lacks, and can choose the wrong order."], "caution": "The crystal's structure or ground state is in some doubt; see the notes after the results.", "values": {"mean_charges_e": {"Tl": 0.45, "Cr": 1.01, "U": 1.71, "Te": -0.85}, "mean_basin_volumes_Å3": {"Tl": 31.2, "Cr": 13.3, "U": 23.1, "Te": 37.2}}, "structure": {"cell": {"a": 7.275, "b": 12.511, "c": 8.421, "beta": 106.9}, "sites": [["Tl", "2a", 0, 0, 0], ["Tl", "4g", 0, 0.3462, 0], ["Cr", "4h", 0, 0.1676, 0.5], ["U", "2d", 0, 0.5, 0.5], ["Te", "4i", 0.2041, 0, 0.6938], ["Te", "8j", 0.2479, 0.3201, 0.7036]], "relaxed_in": "r²SCAN+rVV10", "starting_structure": "a calculated one from the Alexandria database"}, "ground_state": {"method": "r²SCAN+rVV10", "program": "our DFT code", "energy_above_hull_meV_per_atom": 29, "magnetic_order": "ferromagnetic"}, "notes_on_the_results": {"notes": ["The remaining notes are on the crystal's structure and ground state.", "The ground state's moments on uranium are the spins alone, without the orbital moments that spin–orbit coupling brings. The real moments on uranium, and their order, may be quite different, and in many such metals they vanish."]}, "run_times": {"this_property": ["Our DFT code, r²SCAN+rVV10 single point with Bader charges (12 atoms, 288 k-points, spin-polarised): 85 s on 16 vCPUs (AMD EPYC)."]}}